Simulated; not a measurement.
{"formula": "SrCu6Zn6", "space_group": "Immm", "property": "relaxed structure and formation energy", "method": {"name": "r²SCAN", "program": "dft", "known_error": "On alloys and other crystals with few anions or none in our tests, it missed measured formation enthalpies by 0.05 eV per atom and volumes by 1.5% on average. Its competing phases and elements may have used any of our builds. Put on one zero, their energies agreed within 0.13 meV per atom in nine of ten, but about one magnetic run in fifty ended in another state."}, "notes": ["A learned potential took the relaxation's first steps, and DFT finished it. No distortion of lower symmetry was looked for, except any that an order of spins or orbitals brings, so the crystal may be unstable against one.", "The hull is built from a list of measured and predicted phases of these elements, in the same method. Most of those were relaxed by a learned potential and then loosely by DFT, which in a few left the potential's cell as it was.", "In our tests the cohesive energies of 22 transition metals missed by 0.4 eV per atom on average, and a compound carries its elements' errors in proportion.", "The states at the Fermi level are averaged over about 0.1 eV.", "A label such as Cu1 counts that element's sites, in the structure's order.", "The formation energy is relative to fcc Sr (ferromagnetic in r²SCAN, unlike the real metal; the moments lower that metal by about 8 meV per Sr atom), fcc Cu and hcp Zn.", "Our list of phases has no other structure of this formula, so none was compared."], "values": {"formation_energy_eV_per_atom": -0.111, "energy_above_hull_meV_per_atom": 47, "cohesive_energy_eV_per_atom": 2.73, "band_gap_eV": 0.0, "states_at_fermi_level_per_eV_per_atom": 0.33, "unenhanced_sommerfeld_coefficient_mJ_per_K2_per_mol_of_atoms": 0.77, "density_g_per_cm3": 7.59, "volume_Å3_per_atom": 14.49, "magnetic_order": "none", "dimensions_of_bonding": 3, "is_polar": false, "nearest_neighbours_Å": {"Cu–Cu": 2.44, "Cu–Zn": 2.51, "Zn–Zn": 2.59, "Sr–Zn": 3.05}, "neighbours": {"Sr": "8 Zn (2 at 3.05, 4 at 3.13 and 2 at 3.14 Å) and 12 Cu (4 at 3.20 and 8 at 3.34 Å)", "Cu1": "4 Cu at 2.53 Å, 6 Zn (4 at 2.63 and 2 at 2.84 Å) and 2 Sr at 3.20 Å [distorted icosahedron]", "Cu2": "4 Cu (2 at 2.44 and 2 at 2.53 Å), 6 Zn (2 at 2.51, 2 at 2.66 and 2 at 2.68 Å) and 2 Sr at 3.34 Å [icosahedron]", "Zn1": "7 Zn (1 at 2.60, 2 at 2.80 and 4 at 3.05 Å), 6 Cu (2 at 2.63 and 4 at 2.68 Å) and 1 Sr at 3.05 Å", "Zn2": "7 Zn (1 at 2.59, 2 at 2.71 and 4 at 3.05 Å), 6 Cu (2 at 2.63 and 4 at 2.66 Å) and 1 Sr at 3.14 Å", "Zn3": "6 Cu (4 at 2.51 and 2 at 2.84 Å), 4 Zn (2 at 2.71 and 2 at 2.80 Å) and 2 Sr at 3.13 Å [distorted icosahedron]"}, "lowest_mixture_of_other_formulas": [{"formula": "Cu3Zn", "space_group": "I4/mmm", "share_of_atoms": 0.346, "formation_energy_eV_per_atom": -0.076, "structure_is_by_analogy": true}, {"formula": "SrCu4Zn9", "space_group": "I4/mcm", "share_of_atoms": 0.337, "formation_energy_eV_per_atom": -0.194, "structure_is_by_analogy": true}, {"formula": "SrCu2Zn3", "space_group": "Cmcm", "share_of_atoms": 0.317, "formation_energy_eV_per_atom": -0.209, "structure_is_from": "Alexandria"}], "energy_above_that_mixture_meV_per_atom": 47}, "structure": {"cell": {"a": 4.882, "b": 8.704, "c": 8.865}, "sites": [["Sr", "2a", 0, 0, 0], ["Cu", "4h", 0, 0.263, 0.5], ["Cu", "8k", 0.25, 0.25, 0.25], ["Zn", "4g", 0, 0.3509, 0], ["Zn", "4i", 0, 0, 0.3541], ["Zn", "4j", 0.5, 0, 0.2204]], "relaxed_in": "r²SCAN", "before_relaxation": {"source": "a calculated one from the Alexandria database", "space_group": "Immm", "cell": {"a": 4.954, "b": 8.828, "c": 8.999}, "sites": [["Sr", "2a", 0, 0, 0], ["Cu", "4h", 0, 0.2646, 0.5], ["Cu", "8k", 0.25, 0.25, 0.25], ["Zn", "4g", 0, 0.3508, 0], ["Zn", "4i", 0, 0, 0.3545], ["Zn", "4j", 0.5, 0, 0.2177]]}}, "notes_on_the_results": {"notes": ["The relaxed crystal is itself among the listed phases, one from Alexandria.", "No lower state came from starting with parallel spins."]}, "run_times": {"relaxation_and_ground_state": ["The learned potential PET-MAD, first guess at the structure, which DFT may not use (13 atoms): 13 s on 4 vCPUs (Intel Xeon).", "r²SCAN single point, 4 runs (13 atoms): from 13 s (160 k-points, light settings) to 21 s (160 k-points, spin-polarised, light settings) on 4 vCPUs (AMD EPYC), summing to 69 s.", "r²SCAN single point (13 atoms, 500 k-points): 9 s on 16 vCPUs (AMD EPYC).", "r²SCAN relaxation, 2 runs (13 atoms): 13 s (256 k-points, 6 steps) and 16 s (500 k-points, 5 steps) on 16 vCPUs (AMD EPYC).", "r²SCAN single point with band energies (13 atoms, 256 k-points, bands at 228 k-points): 21 s on 16 vCPUs (AMD EPYC).", "Together these used 21 vCPU-minutes."]}}